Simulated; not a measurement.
{"formula": "Rb2TiF6", "space_group": "Fm-3m", "property": "surface energy and band edges", "of": {"face": "(1 1 0)", "termination": "2 F, with Rb2TiF2 at 1.32 Å beneath it as cut"}, "method": {"name": "r²SCAN on a slab, with HSE06 for the band edges that are marked so", "program": "dft", "known_error": "In our tests on ten faces, ionisation energies were on average 0.4 eV off in HSE06 and 0.8 in r²SCAN, and up to 1.1 and 1.7 too low (MgO), and seven faces' affinities 0.3 and 0.4 eV off on average, and up to 0.9 and 1.2; the surface energy is untested."}, "notes": ["The band edges are the crystal's own, and leave out the face's states in the gap.", "The cut breaks 23.1 Rb–F (3.04 Å) bonds per nm², for the two new faces together.", "The slab is bare and stoichiometric. A learned potential (PET-OMat) chose its cut and starting positions, from which r²SCAN relaxed it, with its middle held. A reconstruction may have been missed.", "The remaining notes are on the crystal's structure and ground state.", "The gap of a halide in r²SCAN is typically 25 to 35% too narrow, by our tests."], "structure": {"cell": {"a": 8.574}, "sites": [["Rb", "8c", 0.25, 0.25, 0.25], ["Ti", "4a", 0, 0, 0], ["F", "24e", 0.2182, 0, 0]], "relaxed_in": "r²SCAN", "starting_structure": "a calculated one from the Materials Cloud three-dimensional crystals database, as copied in the data set Massive Atomic Diversity", "slab": {"atoms": 54, "thickness_A": 18.2, "surface_cell": {"a": 6.06, "b": 8.57, "gamma": 90.0}}}, "values": {"surface_energy_J_per_m2": 0.16, "ionisation_energy_eV": 9.21, "electron_affinity_eV": 3.56, "ionisation_energy_hse06_eV": 10.34, "electron_affinity_hse06_eV": 3.02, "gap_at_face_eV": 5.32, "filled_surface_states_above_valence_top_eV": 0.33, "tensile_surface_stress_averaged_over_directions_N_per_m": 0.0, "outer_atoms_move_out_from_slab_middle_A": {"F": -0.09}}, "ground_state": {"method": "r²SCAN", "program": "dft", "energy_above_hull_meV_per_atom": 19, "magnetic_order": "none"}, "notes_on_the_results": {"notes": ["The remaining notes are on the crystal's structure and ground state.", "The crystal lies 19 meV per atom above another structure of this formula, one built by analogy with a form of Rb₂HfF₆, in space group P-3m1."]}, "run_times": {"this_property": ["The learned potential PET-OMat, first guess at the structure, which DFT may not use (9 atoms): 9 s on 4 vCPUs (AMD EPYC).", "The learned potential PET-OMat, screening and relaxations of candidate slabs, 3 runs (at most 128 atoms): from 80 s (1 face) to 3.4 min (8 faces) on 16 vCPUs, summing to 7.7 min.", "r²SCAN relaxation in a fixed cell, 6 runs (cell with vacuum): from 17 s (45 atoms, 9 k-points, 3 steps) to 82 s (54 atoms, 9 k-points, 5 steps) on 16 vCPUs (Intel Xeon), summing to 3.7 min.", "r²SCAN single point, 8 runs: from 8 s (9 atoms, 80 k-points) to 56 s (36 atoms, 12 k-points, cell with vacuum) on 4 vCPUs (Intel Xeon), summing to 3.2 min.", "r²SCAN single point, 4 runs (cell with vacuum): from 17 s (45 atoms, 16 k-points) to 70 s (81 atoms, 8 k-points) on 16 vCPUs (Intel Xeon), summing to 2.9 min.", "r²SCAN single point with band energies, 3 runs (cell with vacuum): from 34 s (45 atoms, 16 k-points, bands at 7 k-points) to 2.9 min (81 atoms, 8 k-points, bands at 15 k-points) on 16 vCPUs (Intel Xeon), summing to 4.1 min.", "r²SCAN single point with band energies, 2 runs (9 atoms, bands at 1 k-point): 4 s (3×3×3 k-mesh) and 4 s (4×4×4 k-mesh) on 4 vCPUs (Intel Xeon).", "HSE06 single point with band energies (9 atoms, 3×3×3 k-mesh, bands at 1 k-point): 11 s on 16 vCPUs (Intel Xeon).", "HSE06 single point, 3 runs (cell with vacuum): from 25 s (27 atoms, 4 k-points) to 50 s (54 atoms, 2 k-points) on 16 vCPUs (Intel Xeon), summing to 2.0 min.", "Together these used 5.7 vCPU-hours.", "These runs were for 3 cuts of its faces together."]}}